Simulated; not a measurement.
{"formula": "Cu2SnI4", "space_group": "C2/m", "property": "refractive index and optical absorption", "method": {"name": "r²SCAN+rVV10 by independent particles, moved to HSE06's gap, without excitons, local fields, phonons or spin–orbit coupling", "program": "dft", "known_error": "In our tests on 54 crystals with direct gaps over 1.2 eV, it missed the refractive index measured below the gap by 3% on average, while Abbe numbers were about a quarter too high, and absorption near the edge was often only half the measured."}, "notes": ["Local fields would lower the index and the absorption most for light polarised perpendicular to its layers. In our tests on four layered semiconductors, that index less the one within the layers was 0.2 to 0.6 too high, so a large birefringence may be half the real one, and a small one many times too small or of the wrong sign. If p, d or f levels of I form a band edge, spin–orbit coupling mixes them, which can brighten a weak or forbidden transition, though not one that parity forbids, and can shrink the spread between polarisations.", "The onsets share the error of HSE06's gap. In our tests on 80 compounds of Cu or Ag, HSE06 missed the measured gap by 0.35 eV on average, and was usually too narrow.", "Coordinates of k are in the reciprocal axes of the conventional cell.", "The remaining notes are on the crystal's structure and ground state.", "r²SCAN binds monovalent Cu in halides too weakly against divalent Cu and the metal, by 0.3 to 0.5 eV for each Cu atom in our tests against measurement. So it makes the real CuCl, CuBr and CuI unstable, and halides with less Cu too stable.", "r²SCAN+rVV10 puts Cu's and Ag's filled d levels too high, so such a compound's gap is typically 1 to 2 eV too narrow, and can close."], "caution": "Some of these results are doubtful; see the notes after them.", "values": {"refractive_index_at_long_wavelengths": 2.46, "electronic_permittivity": 6.07, "refractive_index_at_589_nm": 2.67, "refractive_index_at_589_nm_by_polarisation": {"perpendicular to the bc plane": 2.56, "along b": 2.7, "along c": 2.76}, "birefringence_at_long_wavelengths": 0.148, "birefringence_at_589_nm": 0.204, "abbe_number": null, "onset_of_direct_absorption_at_1_per_μm_eV": 2.91, "onset_above_band_gap_eV": 0.44, "onset_of_direct_absorption_at_10_per_μm_eV": 3.25, "direct_absorption_at_589_nm_per_μm": 0, "efficiency_of_an_ideal_solar_cell_0.5_μm_thick_by_direct_absorption_percent": 4.7}, "structure": {"cell": {"a": 14.452, "b": 4.315, "c": 7.603, "beta": 98.45}, "sites": [["Cu", "4i", 0.4075, 0, 0.4596], ["Sn", "2a", 0, 0, 0], ["I", "4i", 0.1243, 0, 0.3822], ["I", "4i", 0.364, 0, 0.1244]], "relaxed_in": "r²SCAN+rVV10", "starting_structure": "a calculated one from the Alexandria database"}, "ground_state": {"method": "r²SCAN+rVV10", "program": "dft", "energy_above_hull_meV_per_atom": 59, "magnetic_order": "none"}, "notes_on_the_results": {"notes": ["Every transition is moved up by 0.84 eV, which makes the least direct gap 2.89 eV, as in HSE06. The band gap in HSE06 is 2.46 eV, and without phonons nothing is absorbed between the two.", "The transition across r²SCAN+rVV10's least direct gap, at a point near k = (0.53, 0, 0.03), is weak: its Kane energy 2|p|²/m is 0.83 eV, as a mean over polarisations. The first transition at that point whose mean Kane energy is 1 eV or more lies 0.03 eV higher.", "Some polarisation reaches 1 per μm at 2.89 eV, and at 3.10 eV all of them do, a spread of 0.21 eV. The first polarisation lies along b and the last at 11° from a, 90° apart.", "Up to 10 eV, the mean ε₂, smoothed by 0.1 eV, has peaks of 9.3 at 4.2 eV, 7.7 at 6.5 eV and 4.7 at 8.9 eV.", "The mean index rises by 0.2105 from 656 to 486 nm, for an Abbe number of 8.0, which doesn't count, since with phonons the crystal would absorb some of that light across its indirect gap.", "Sunlight (AM1.5G) offers 6.7 mA/cm² above the band gap of 2.46 eV, of which a film 500 nm thick on a mirror, with no reflection at its front, absorbs 2.4 by direct transitions. With only the radiative loss of a perfect absorber with that gap, a film's efficiency would be 4.7%. With so indirect a gap a real film also absorbs with a phonon's help, as silicon does, and could be far more efficient.", "Spin–orbit coupling, which is left out, narrows the least direct gap by 0.19 eV, and may move the onsets by as much."]}, "run_times": {"this_property": ["HSE06 single point with band energies (7 atoms, 48 k-points, bands at 5 k-points): 31 s on 16 vCPUs (Intel Xeon).", "r²SCAN+rVV10 single point with independent-particle optics (7 atoms, 80 k-points, 101 bands, k·p interpolation between the k-points): 2.1 min on 4 vCPUs (Intel Xeon).", "r²SCAN+rVV10 single point with independent-particle optics (7 atoms, 80 k-points, 1 k-point for the optics, 15 empty bands): 38 s on 4 vCPUs (Intel Xeon).", "Together these used 19 vCPU-minutes."]}}